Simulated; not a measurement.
{"formula": "LiMo6Cl13", "space_group": "P-1", "property": "relaxed structure and formation energy", "method": {"name": "r²SCAN+U (U = 2.7 eV on Mo)", "program": "dft", "known_error": "On oxides and halides with a U in our tests, it missed measured formation enthalpies by 0.03 eV per atom and volumes by 1% on average. Its competing phases and elements may have used any of our builds. Put on one zero, their energies agreed within 0.13 meV per atom in nine of ten, but about one magnetic run in fifty ended in another state."}, "notes": ["The hull is built from a list of measured and predicted phases of these elements, in the same method. Most of those were relaxed by a learned potential and then loosely by DFT, which in a few left the potential's cell as it was.", "The energies of the metals with a U, and of O₂, F₂ and Cl₂, each have a shift that is fitted to measured formation enthalpies.", "A label such as Mo1 counts that element's sites, in the structure's order.", "The formation energy is relative to bcc Li, Mo's fitted energy and Cl₂'s fitted energy.", "In our tests on five chlorides and bromides, the gap in r²SCAN with a U was up to 1.5 eV too narrow."], "caution": "Some of these results are doubtful; see the notes after them.", "values": {"formation_energy_eV_per_atom": -0.957, "energy_above_hull_meV_per_atom": 289, "band_gap_eV": 3.15, "gap_is_direct": true, "least_direct_gap_eV": 3.15, "density_g_per_cm3": 3.24, "volume_Å3_per_atom": 26.7, "magnetic_order": "none", "dimensions_of_bonding": 3, "is_polar": false, "nearest_neighbours_Å": {"Li–Cl": 2.39, "Mo–Cl": 2.43}, "neighbours": {"Li": "4 Cl (1 at 2.39, 2 at 2.41 and 1 at 2.42 Å) [LiCl₄ tetrahedron, angles 101 to 125°]", "Mo1, Mo2, Mo3, Mo4, Mo5 and Mo6": "5 Cl at 2.43 to 2.53 Å and 4 Mo at 2.59 to 2.61 Å", "Cl1, Cl2, Cl5 and Cl7": "1 Li at 2.39 to 2.42 Å and 1 Mo at 2.43 to 2.44 Å", "Cl3, Cl4, Cl6, Cl8, Cl9, Cl11, Cl12 and Cl13": "3 Mo at 2.46 to 2.51 Å", "Cl10": "2 Mo at 2.53 Å (128° apart)"}, "lowest_mixture_of_other_formulas": [{"formula": "MoCl3", "space_group": "C2/m", "share_of_atoms": 0.76, "formation_energy_eV_per_atom": -1.299, "structure_is_from": "the Materials Project"}, {"formula": "Li5MoCl8", "space_group": "Cmmm", "share_of_atoms": 0.14, "formation_energy_eV_per_atom": -1.846, "structure_is_by_analogy": true}, {"formula": "Mo", "share_of_atoms": 0.1}], "energy_above_that_mixture_meV_per_atom": 289}, "structure": {"cell": {"a": 9.209, "b": 9.178, "c": 14.057, "alpha": 98.14, "beta": 108.66, "gamma": 102.86}, "sites": [["Li", "2i", 0.0842, 0.328, 0.262], ["Mo", "2i", 0.317, 0.0363, 0.4184], ["Mo", "2i", 0.3355, 0.4164, 0.0409], ["Mo", "2i", 0.3642, 0.5751, 0.9053], ["Mo", "2i", 0.3946, 0.7938, 0.4675], ["Mo", "2i", 0.4389, 0.0297, 0.6118], ["Mo", "2i", 0.4461, 0.3217, 0.9025], ["Cl", "2i", 0.0766, 0.0855, 0.3106], ["Cl", "2i", 0.121, 0.3088, 0.0989], ["Cl", "2i", 0.1598, 0.3195, 0.8548], ["Cl", "2i", 0.1646, 0.8652, 0.4996], ["Cl", "2i", 0.188, 0.6709, 0.7763], ["Cl", "2i", 0.2648, 0.6645, 0.0412], ["Cl", "2i", 0.2558, 0.5198, 0.4184], ["Cl", "2i", 0.2817, 0.8089, 0.2836], ["Cl", "2i", 0.3624, 0.2563, 0.5577], ["Cl", "2i", 0.3652, 0.0735, 0.7697], ["Cl", "2i", 0.4196, 0.175, 0.0356], ["Cl", "2i", 0.4861, 0.2049, 0.3455], ["Cl", "2i", 0.4778, 0.4822, 0.7776]], "relaxed_in": "r²SCAN+U (U = 2.7 eV on Mo)", "before_relaxation": {"source": "a calculated one from the Materials Project", "space_group": "P-1", "cell": {"a": 8.909, "b": 9.071, "c": 13.981, "alpha": 95.6, "beta": 102.92, "gamma": 113.73}, "sites": [["Li", "2i", 0.0304, 0.2676, 0.2736], ["Mo", "2i", 0.2965, 0.0028, 0.4318], ["Mo", "2i", 0.3155, 0.3837, 0.047], ["Mo", "2i", 0.3558, 0.5454, 0.9009], ["Mo", "2i", 0.3929, 0.7706, 0.471], ["Mo", "2i", 0.4384, 0.0041, 0.619], ["Mo", "2i", 0.452, 0.3073, 0.913], ["Cl", "2i", 0.0337, 0.0183, 0.3451], ["Cl", "2i", 0.0712, 0.2236, 0.1082], ["Cl", "2i", 0.1455, 0.2518, 0.8713], ["Cl", "2i", 0.1492, 0.7868, 0.5205], ["Cl", "2i", 0.163, 0.5889, 0.7617], ["Cl", "2i", 0.2356, 0.617, 0.0328], ["Cl", "2i", 0.252, 0.4682, 0.425], ["Cl", "2i", 0.2637, 0.7829, 0.2965], ["Cl", "2i", 0.3464, 0.2168, 0.5726], ["Cl", "2i", 0.3787, 0.0368, 0.7927], ["Cl", "2i", 0.4165, 0.1649, 0.0552], ["Cl", "2i", 0.469, 0.2154, 0.3506], ["Cl", "2i", 0.4966, 0.4723, 0.7817]]}}, "notes_on_the_results": {"notes": ["DFT reaches this structure both by itself and after a learned potential has taken the relaxation's first steps. No distortion of lower symmetry was looked for, except any that an order of spins or orbitals brings, so the crystal may be unstable against one.", "The crystal's relaxation moved far from the starting structure.", "Through its 4 Cl, Li shares corners with 4 Mo. Through their 5 Cl, Mo1 to Mo4 each share edges with 4 Mo, and a corner with 1 Li. Through their 5 Cl, Mo5 and Mo6 each share edges with 4 Mo, and a corner with 1 Mo (Mo–Cl–Mo 128°).", "The lowest calculated mixture of competing phases rests on the fitted energy of Mo, with which that metal's compounds are usually off by 0.1 eV for each of its atoms, and seldom by over 0.3. Alloys and other metal-rich compounds of Mo are left out in r²SCAN+U, and one of them might lower the mixture.", "No moments survive from a start with parallel spins.", "Occupations of the d shells' natural orbitals, out of 1 for each spin, with U = 2.7 eV on Mo: Mo1, 0.69, 0.59, 0.58, 0.37, 0.26 in both spins; Mo2, 0.69, 0.60, 0.59, 0.37, 0.26 in both spins; Mo3, 0.69, 0.59 × 2, 0.37, 0.26 in both spins; Mo4, 0.69, 0.60, 0.59, 0.37, 0.25 in both spins. Other sites are left out.", "The band gap is direct, at a point near k = (0.18, 0.36, −0.37). The conduction bands are as low at Γ, to within 0.01 eV. Here k is in the reciprocal axes of the conventional cell.", "A U works against bonds between atoms of Mo or W, and favours moments in their place. In our tests on real crystals that kept such bonds, the U raised the energies above the hull of four oxides of the type A₂Mo₃O₈ by 90 to 125 meV per atom, but those of two other oxides by under 40. There are such bonds in this crystal, whose energy above the hull may therefore be much too high, unless the competing phases have them too."]}, "run_times": {"relaxation_and_ground_state": ["The learned potential PET-MAD, first guess at the structure, which DFT may not use (40 atoms): 28 s on 4 vCPUs (AMD EPYC).", "r²SCAN+U single point, 2 runs (40 atoms): 25 s (12 k-points, spin-polarised) and 32 s (48 k-points) on 16 vCPUs (AMD EPYC).", "r²SCAN+U relaxation, 3 runs (40 atoms): from 12 s (8 k-points, 2 steps) to 42 s (8 k-points, 10 steps) on 16 vCPUs (AMD EPYC), summing to 78 s.", "r²SCAN+U single point (40 atoms, 12 k-points, spin-polarised): 2.5 min on 16 vCPUs (AMD EPYC).", "r²SCAN+U single point with band energies, 2 runs (40 atoms, 48 k-points): 42 s (bands at 23 k-points) and 97 s (bands at 83 k-points) on 16 vCPUs (AMD EPYC).", "Together these used 1.9 vCPU-hours."]}}